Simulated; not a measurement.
{"formula": "Sr3Al2As4", "space_group": "C2/c", "property": "point defect", "of": {"defect": "interstitial Al"}, "method": {"name": "DD-RSH-CAM supercell at one k-point, with the atoms held where r²SCAN+rVV10 left them after a search in PBEsol, and corrected for its size", "program": "VASP 6.6.1, with our DFT code for the band gap and the permittivities, and pydefect 0.10.1 for the correction", "known_error": "This sort of defect wasn't checked systematically, but donors' levels deeper than 0.1 eV were 0.4 eV from measured ones on average, and anion vacancies' 0.2 eV."}, "notes": ["Charges from +3 to −3 were calculated, in a supercell of 54 atoms whose images lie 10.4 Å apart. There, at one mean-value k-point, away from Γ, VASP relaxed 19 defect structures with PBEsol, and then, with r²SCAN+rVV10, the best at each charge that the defect held. A relaxation stops, often at its first step in the second functional, once it is predicted to gain under 4 meV more in the first or 8 meV in the second, and that gain is counted. One that runs out of steps may have up to 50 meV left. The size correction (after Kumagai and Oba) uses a static permittivity of 13.6 to 17.4 by axis.", "Each charge's spin was chosen at a k-point that splits degenerate levels, and in PBEsol unless another came close there, so a higher one may be the true one. Only its likeliest places were calculated, so a lower one may have been missed. Only the nearest neighbours are listed, so longer bonds may be left out.", "The remaining notes are on the crystal's structure and ground state.", "The gap in r²SCAN+rVV10 is typically 20 to 30% too narrow, by our tests."], "caution": "Some of these results are doubtful; see the notes after them.", "structure": {"cell": {"a": 13.5, "b": 10.442, "c": 6.806, "beta": 90.48}, "sites": [["Sr", "4e", 0, 0.0982, 0.25], ["Sr", "8f", 0.1221, 0.3704, 0.5381], ["Al", "8f", 0.205, 0.1234, 0.9189], ["As", "8f", 0.116, 0.3245, 0.0245], ["As", "8f", 0.159, 0.0822, 0.5741]], "relaxed_in": "r²SCAN+rVV10", "starting_structure": "a calculated one from the Materials Project"}, "values": {"host_band_gap_eV": 1.91, "stable_charges": null, "transition_levels": [{"charges": "+3/+2", "above_valence_band_eV": 0.94, "below_conduction_band_eV": 0.97}, {"charges": "+2/+1", "above_valence_band_eV": 0.98, "below_conduction_band_eV": 0.93}, {"charges": "+1/0", "above_valence_band_eV": 1.41, "below_conduction_band_eV": 0.5}, {"charges": "0/-2", "above_valence_band_eV": null, "below_conduction_band_eV": null}]}, "ground_state": {"method": "r²SCAN+rVV10", "program": "our DFT code", "energy_above_hull_meV_per_atom": 0, "magnetic_order": "none"}, "notes_on_the_results": {"notes": ["VASP then ran DD-RSH-CAM on seven of the defect's structures and on the perfect cell, with the atoms held. Those are the states that were stable in r²SCAN or might become so, and the hybrid hasn't tested any other charge. The valence-band top is the perfect cell's highest level, moved by r²SCAN's step from its k-point to the true top, and the gap of 1.9 eV is DD-RSH-CAM's by our DFT code. DD-RSH-CAM's share of exact exchange falls from 100% at short range to 12% at long range, which is the inverse of the crystal's electronic permittivity, and is half way between at 0.4 Å.", "The study in r²SCAN has these doubts. The closed shell at a charge of −1 came out unstable beside a stable open one, from whose structure it wasn't started. So a lower form or spin of it may have been missed, and its energy and levels aren't settled. The hybrid ran only on its structures, so a level beside a charge of −1 isn't settled here either.", "As the Fermi level rises through the gap, the defect's charge seems to go from +3 to +2, then +1, then 0, then −2. (+3/+2) lies 0.94 eV above the valence-band top and 0.97 eV below the conduction-band bottom. (+2/+1) lies 0.98 eV above the valence-band top and 0.93 eV below the conduction-band bottom. (+1/0) lies 1.41 eV above the valence-band top and 0.50 eV below the conduction-band bottom. (0/−2) isn't settled, and came out 1.55 eV above the valence-band top and 0.36 eV below the conduction-band bottom. It takes more than one electron at once (negative U), and there the charge −1 lies 0.11 eV higher.", "Counting from the valence-band top, the study from r²SCAN+rVV10's energies, in HSE06's gap of 1.8 eV, has (+3/+2) at 0.79 eV; (+2/+1) at 0.92 eV; (+1/0) at 1.21 eV; (0/−2) at 1.39 eV. That puts (+3/+2) 0.99 eV, (+2/+1) 0.86 eV, (+1/0) 0.57 eV and (0/−2) 0.38 eV below HSE06's conduction-band bottom. Not all of that study's levels are settled.", "At a charge of +3, it has 4 As at 2.50 to 2.57 Å. At a charge of +2, with one unpaired electron, it has 4 As at 2.55 to 2.66 Å. At a charge of +1, it has 4 As at 2.65 to 2.76 Å, 3 Sr at 3.09 to 3.21 Å and 2 Al at 3.09 to 3.18 Å. At a charge of 0, with one unpaired electron, it has 4 As at 2.64 to 3.11 Å, 1 Al at 2.84 Å and 3 Sr at 3.04 to 3.16 Å. At a charge of −2, with one unpaired electron and 39% of the atoms' spin on one Al and one As, it has 1 As at 2.42 Å and 2 Al at 2.57 to 2.61 Å, and one As atom has moved 1.7 Å away from it.", "The charge +2 is stable by only 0.02 eV, which is within this method's error, so it may not be stable at all."]}, "run_times": {"this_property": ["Our DFT code, r²SCAN DFPT permittivity and Born charges with their ground state (18 atoms, 50 k-points, further k-points of its own for the field's response): 3.0 min on 16 vCPUs (AMD EPYC).", "Our DFT code, RPA@r²SCAN dielectric matrix at one q-point with its ground state (18 atoms, 2 k-points, 2,001 empty bands, 150 eV screening cutoff): 91 s on 16 vCPUs (AMD EPYC).", "Our DFT code, DD-RSH-CAM single point (18 atoms, 36 k-points): 2.4 min on 32 vCPUs (AMD EPYC).", "Our DFT code, DD-RSH-CAM's screened stand-in single point with band energies (18 atoms, 36 k-points, bands at 2 k-points): 3.1 min on 32 vCPUs (AMD EPYC).", "Our DFT code, r²SCAN single point (18 atoms, 24 k-points): 7 s on 4 vCPUs (AMD EPYC).", "Our DFT code, r²SCAN single point (18 atoms, 90 k-points): 14 s on 16 vCPUs (AMD EPYC).", "Our DFT code, r²SCAN single point with band energies (18 atoms, 24 k-points, bands at 64 k-points): 16 s on 16 vCPUs (AMD EPYC).", "Our DFT code, r²SCAN single point with band energies, 2 runs (18 atoms): 12 s (24 k-points, bands at 5 k-points) and 27 s (50 k-points, bands at 4 k-points) on 4 vCPUs (AMD EPYC).", "Our DFT code, HSE06 single point with band energies (18 atoms, 36 k-points, bands at 1 k-point): 2.2 min on 32 vCPUs (AMD EPYC).", "Our DFT code, r²SCAN DFPT Γ-point phonons, permittivity and Born charges with their ground state (18 atoms, 30 k-points, further k-points of its own for the field's response): 7.4 min on 16 vCPUs (Intel Xeon).", "pydefect, finite-size charge corrections, 31 runs: 2 to 4 s each on 4 vCPUs, summing to 67 s.", "Its runs, timed or not, include those on the perfect crystal, and the semilocal search for the defect's structures."]}}